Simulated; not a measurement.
{"formula": "RbMg4As2P", "space_group": "P4/mmm", "property": "relaxed structure and formation energy", "method": {"name": "r²SCAN+rVV10", "program": "dft"}, "notes": ["A learned potential took the relaxation's first steps, and DFT finished it. No distortion of lower symmetry was looked for, except any that an order of spins or orbitals brings, so the crystal may be unstable against one.", "The hull is built from a list of measured and predicted phases of these elements, in the same method. Most of those were relaxed by a learned potential and then loosely by DFT, which in a few left the potential's cell as it was.", "The formation energy is relative to bcc Rb, hcp Mg, grey As and black P (measured enthalpies usually start from red P or else from white P, which lies higher).", "Our list of phases has no other structure of this formula, so none was compared.", "The gap in r²SCAN+rVV10 is typically 20 to 30% too narrow, by our tests."], "values": {"formation_energy_eV_per_atom": -0.797, "energy_above_hull_meV_per_atom": 26, "cohesive_energy_eV_per_atom": 3.02, "band_gap_eV": 1.57, "gap_is_direct": false, "least_direct_gap_eV": 1.67, "density_g_per_cm3": 3.02, "volume_Å3_per_atom": 24.98, "magnetic_order": "none", "dimensions_of_bonding": 3, "is_polar": false, "nearest_neighbours_Å": {"Mg–As": 2.59, "Mg–P": 2.73, "Rb–As": 3.8}, "neighbours": {"Rb": "8 As at 3.80 Å [RbAs₈ cube]", "Mg": "2 As at 2.59 Å and 2 P at 2.73 Å [MgAs₂P₂ tetrahedron, angles 107 to 116°]", "As": "4 Mg at 2.59 Å and 4 Rb at 3.80 Å", "P": "8 Mg at 2.73 Å"}, "shortest_distances_of_other_pairs_Å": {"Mg–Mg": 3.11}, "lowest_mixture_of_other_formulas": [{"formula": "Rb2Mg5As4", "space_group": "Cmcm", "share_of_atoms": 0.688, "formation_energy_eV_per_atom": -0.829, "structure_is_by_analogy": true}, {"formula": "Mg3P2", "space_group": "Ia-3", "share_of_atoms": 0.312, "formation_energy_eV_per_atom": -0.811, "structure_is_from": "the Materials Project"}], "energy_above_that_mixture_meV_per_atom": 26}, "structure": {"cell": {"a": 4.398, "c": 10.332}, "sites": [["Rb", "1a", 0, 0, 0], ["Mg", "4i", 0, 0.5, 0.3428], ["As", "2h", 0.5, 0.5, 0.2106], ["P", "1b", 0, 0, 0.5]], "relaxed_in": "r²SCAN+rVV10", "before_relaxation": {"source": "a calculated one, made by putting other elements into a structure from the Materials Project or the Crystallography Open Database and relaxing it with the learned potential PET-OMat", "space_group": "P4/mmm", "cell": {"a": 4.441, "c": 10.482}, "sites": [["Rb", "1a", 0, 0, 0], ["Mg", "4i", 0, 0.5, 0.3442], ["As", "2h", 0.5, 0.5, 0.2114], ["P", "1b", 0, 0, 0.5]]}}, "notes_on_the_results": {"notes": ["Through its 2 As and 2 P, Mg shares edges with 5 Mg, and corners with 10 Mg (Mg–As/P–Mg 107 to 180°). That count leaves out Rb.", "No moments survive from a start with parallel spins.", "The band gap is indirect, from a point near k = (0.09, 0.09, 0) to M. The least direct gap lies at Γ. Here k is in the reciprocal axes of the conventional cell."], "on_the_method": {"known_error": "On compounds with a large volume per atom in our tests, it missed measured formation enthalpies by 0.06 eV per atom and volumes by 1.7% on average. Its competing phases and elements may have used any of our builds. Put on one zero, their energies agreed within 0.13 meV per atom in nine of ten, but about one magnetic run in fifty ended in another state."}}, "run_times": {"relaxation_and_ground_state": ["The learned potential PET-MAD, first guess at the structure, which DFT may not use (8 atoms): 11 s on 4 vCPUs (AMD EPYC).", "r²SCAN+rVV10 single point, 2 runs (8 atoms): 8 s (75 k-points, spin-polarised) and 11 s (196 k-points) on 4 vCPUs.", "r²SCAN+rVV10 relaxation (8 atoms, 75 k-points, 5 steps): 12 s on 4 vCPUs (Intel Xeon Platinum 8488C).", "r²SCAN+rVV10 single point with band energies, 2 runs (8 atoms, 64 k-points): 4 s (bands at 24 k-points) and 6 s (bands at 41 k-points) on 4 vCPUs.", "Together these used 3.5 vCPU-minutes."]}}